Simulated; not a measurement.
{"formula": "Mg6Sb5", "space_group": "R-3c", "property": "electric field gradients and quadrupole couplings", "method": {"name": "r²SCAN+rVV10", "program": "dft", "known_error": "In our tests on 74 crystals, 83 quadrupole couplings of various elements lay typically 10% from the measured ones, and within 25% four times in five, though small ones can be far off."}, "notes": ["The gradients are for atoms at rest. Vzz is the tensor's principal value of largest size. A coupling is the size of eQVzz/h, for the isotope's tabulated quadrupole moment Q (Stone, IAEA, INDC(NDS)-0833, 2021). A site's number counts its element's sites in the structure's order.", "Spin–orbit coupling is left out, which can move the gradients at and beside Sb. In our tests it moved some heavy elements' by next to nothing, and Bi's in Bi₂Se₃ by over half."], "caution": "Some of these results are doubtful; see the notes after them.", "values": {"sites": {"Mg": {"Vzz_1e21_V_per_m2": -0.95, "asymmetry": 0.54, "isotope": "25Mg", "quadrupole_coupling_size_MHz": 4.58, "highest_NQR_line_MHz": 1.31}, "Sb1": {"Vzz_1e21_V_per_m2": 30.7, "asymmetry": 0.0, "Vzz_axis": "along c (towards a neighbouring Sb)", "isotope": "121Sb", "quadrupole_coupling_size_MHz": 404, "highest_NQR_line_MHz": 121}, "Sb2": {"Vzz_1e21_V_per_m2": 6.37, "asymmetry": 0.78, "Vzz_axis": "at 79° to its shortest bond (to Mg)", "isotope": "121Sb", "quadrupole_coupling_size_MHz": 83.6, "highest_NQR_line_MHz": 22.9}}}, "structure": {"cell": {"a": 12.791, "c": 13.099}, "sites": [["Mg", "36f", 0.0747, 0.2424, 0.4125], ["Sb", "12c", 0, 0, 0.142], ["Sb", "18e", 0.3424, 0, 0.25]], "relaxed_in": "r²SCAN+rVV10", "starting_structure": "a guess, made by putting other elements into another crystal's structure, and relaxing or resizing it with learned potentials"}, "ground_state": {"method": "r²SCAN+rVV10", "program": "dft", "energy_above_hull_meV_per_atom": 103, "magnetic_order": "none"}, "notes_on_the_results": {"notes": ["By Löwdin's projections, Sb1's p orbital along the axis of Vzz holds 1.05 electrons, and the two across it 1.54 each on average; Sb2's p orbital along the axis of Vzz holds 1.58 electrons, and the two across it 1.63 each on average. These counts move charge from anions to cations, so they compare only between sites with like neighbours, and to about 0.03 electron. In our tests such counts followed large changes of a gradient, but not always those of about 10%.", "At Mg, a coarser mesh of k-points may change the gradient by up to a quarter, or by 0.04 × 10²¹ V/m² where it is small.", "The remaining notes are on the crystal's structure and ground state.", "The ground state's Fermi level lies about 0.2 eV below a gap of about 0.8 eV, with 2 holes between them for every 22 atoms."]}, "run_times": {"this_property": ["r²SCAN+rVV10 single point with electric field gradients, 2 runs (22 atoms): 20 s (160 k-points) and 31 s (320 k-points) on 16 vCPUs (AMD EPYC).", "r²SCAN+rVV10 single point (22 atoms, 160 k-points): 31 s on 16 vCPUs (AMD EPYC).", "Together these used 22 vCPU-minutes."]}}